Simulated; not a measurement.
{"formula": "ZrFeCo4", "space_group": "F-43m", "property": "relaxed structure and formation energy", "method": {"name": "r²SCAN", "program": "dft", "known_error": "On magnetic metals in our tests, it missed measured formation enthalpies by 0.08 eV per atom and volumes by 2% on average. Its competing phases and elements may have used any of our builds. Put on one zero, their energies agreed within 0.13 meV per atom in nine of ten, but about one magnetic run in fifty ended in another state."}, "notes": ["A learned potential took the relaxation's first steps, and DFT finished it. No distortion of lower symmetry was looked for, except any that an order of spins or orbitals brings, so the crystal may be unstable against one.", "The hull is built from a list of measured and predicted phases of these elements, in the same method. Most of those were relaxed by a learned potential and then loosely by DFT, which in a few left the potential's cell as it was.", "In our tests the cohesive energies of 22 transition metals missed by 0.4 eV per atom on average, and a compound carries its elements' errors in proportion.", "The states at the Fermi level are averaged over about 0.1 eV.", "The formation energy is relative to ω-Zr (lower in r²SCAN than its usual form), ferromagnetic bcc Fe and ferromagnetic fcc Co (lower in r²SCAN than its usual form).", "Our list of phases has no other structure of this formula, so none was compared.", "r²SCAN puts the magnetic metals Cr, Fe and Co too low in energy beside many of their compounds, so one that has been made can seem unstable, most of all where that element is among its competing phases. In our tests, the formation energies of CoSb, Co₂P, Zr₂Co, HfCo₂, FeGe, FeSi and Cr₃Si lay about 0.1 to 0.2 eV per atom above measured ones, but those of Pt's alloys with Cr or Fe (CrPt₃, FePt, FePt₃ and Fe₃Pt) lay about as far below.", "r²SCAN can give a metal moments that are too large, or that the real one lacks, and can choose the wrong order."], "structure": {"cell": {"a": 6.737}, "sites": [["Zr", "4a", 0, 0, 0], ["Fe", "4c", 0.25, 0.25, 0.25], ["Co", "16e", 0.6247, 0.6247, 0.6247]], "relaxed_in": "r²SCAN", "before_relaxation": {"source": "a calculated one from the Alexandria database", "space_group": "F-43m", "cell": {"a": 6.751}, "sites": [["Zr", "4a", 0, 0, 0], ["Fe", "4c", 0.25, 0.25, 0.25], ["Co", "16e", 0.6243, 0.6243, 0.6243]]}}, "values": {"formation_energy_eV_per_atom": -0.15, "energy_above_hull_meV_per_atom": 65, "cohesive_energy_eV_per_atom": 5.03, "band_gap_eV": 0.0, "states_at_fermi_level_per_eV_per_atom": 0.62, "unenhanced_sommerfeld_coefficient_mJ_per_K2_per_mol_of_atoms": 1.46, "density_g_per_cm3": 8.32, "volume_Å3_per_atom": 12.74, "magnetic_order": "ferromagnetic", "kind_of_order_is_decided_in_this_method": true, "net_moment_μB_per_formula_unit": 8.65, "dimensions_of_bonding": 3, "is_polar": false, "nearest_neighbours_Å": {"Co–Co": 2.38, "Fe–Co": 2.79, "Zr–Co": 2.79}, "neighbours": {"Zr": "12 Co at 2.79 Å and 4 Fe at 2.92 Å", "Fe": "12 Co at 2.79 Å and 4 Zr at 2.92 Å", "Co": "6 Co (3 at 2.38 and 3 at 2.39 Å), 3 Fe at 2.79 Å and 3 Zr at 2.79 Å [icosahedron]"}, "lowest_mixture_of_other_formulas": [{"formula": "Zr6Co23", "space_group": "Fm-3m", "share_of_atoms": 0.569, "formation_energy_eV_per_atom": -0.195, "structure_is_from": "the Materials Project"}, {"formula": "FeCo", "space_group": "Pm-3m", "share_of_atoms": 0.333, "formation_energy_eV_per_atom": -0.219, "structure_is_from": "the Materials Project"}, {"formula": "ZrCo", "space_group": "Pm-3m", "share_of_atoms": 0.098, "formation_energy_eV_per_atom": -0.318, "structure_is_from": "the Materials Project"}], "energy_above_that_mixture_meV_per_atom": 65}, "notes_on_the_results": {"notes": ["The relaxed crystal is itself among the listed phases, one from Alexandria."]}, "run_times": {"relaxation_and_ground_state": ["The learned potential PET-OMat, first guess at the structure, which DFT may not use (6 atoms): 7 s on 4 vCPUs (AMD EPYC).", "r²SCAN single point, 2 runs (6 atoms, spin-polarised): 17 s (432 k-points, light settings) and 24 s (5×5×5 k-mesh) on 4 vCPUs (Intel Xeon).", "r²SCAN relaxation (6 atoms, 8×8×8 k-mesh, spin-polarised, 4 steps): 18 s on 4 vCPUs (Intel Xeon).", "r²SCAN relaxation, 6 runs (12 atoms, 256 k-points, spin-polarised): from 11 s (2 steps) to 39 s (7 steps) on 16 vCPUs, summing to 2.0 min.", "r²SCAN single point, 12 runs: from 6 s (6 atoms, 432 k-points, light settings) to 40 s (6 atoms, 432 k-points, spin-polarised, light settings) on 4 vCPUs (Intel Xeon), summing to 4.2 min.", "r²SCAN single point, 3 runs (12 atoms, spin-polarised): from 11 s to 25 s (both of those: 216 k-points, light settings) on 16 vCPUs, summing to 48 s.", "r²SCAN single point with band energies (6 atoms, 11×11×11 k-mesh, bands at 108 k-points, spin-polarised): 41 s on 4 vCPUs (Intel Xeon).", "Together these used 69 vCPU-minutes."]}}